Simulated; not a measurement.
{"subject": "A step of wet etching: the Ti–O bond of Ti(OH)F₂–OTi(OH)₃, attacked in water by OH⁻, with 3 further water molecules", "context": "The cluster is a free molecule that stands for one site of TiO₂, with no lattice to hold it. A metal starts with at most four neighbours here, fewer than it has in many solids, and so may react far more easily than its film. Its levels include its uptake of water, which is taken to be fast, so they aren't like for like with a nonmetal's. It can take up only the case's own few waters, which it shares with any second metal, so it may still have too few. The etchant is met in TMAH, KOH and ammonia baths. Clusters and etchants are crossed systematically, so this needn't be a workable etch, and one step's rate isn't a film's etch rate.", "cluster_smiles": "[OH][Ti]([OH])([OH])[O:2][Ti:1]([OH])([F])[F]", "etchant_smiles": "[OH-:3]", "numbered_atoms": "1 is the centre, 2 leaves it, and 3 or an atom like it attacks. Protons on N, O, S and halogens are free to move, so the names are of the starting forms.", "total_charge": -1, "method": {"search": "A learned potential (OrbMol-v2), with a correction for the solvent that we fitted to DFT, searched at random for the complexes, intermediates and saddles, with protons passing directly or by way of the other molecules. It kept only paths on which the named etchant breaks the named bond, though a water may bind the centre too, and which leave the cluster's other bonds whole. So an attack by another of the molecules, on another bond or on a capping group may be faster. It also left out structures with a further bridge to a metal, which can be much lower. Most of that search ran on a quicker network that we taught to copy the potential, which then refined the lowest. A second search tried more of the waters on each metal, and other ways of sharing them and their protons, at the minima and saddles of the likelier paths, and a third did so again at those that then seemed to decide the barrier. DFT converged those that seemed clearly lower, and ωB97M-V chose among them. B3LYP-D4 binds each of a metal's ligands about 10 kJ/mol more weakly than ωB97M-V. That, and its liking for H₃O⁺, were then allowed for in choosing those forms, the paths and the side wells. All structures are closed shells, so no path by way of radicals, or of the solid's own electrons and holes, was searched.", "structures_and_vibrations": "B3LYP-D4 in PySCF, in a C-PCM continuum of water with SMD's radii (but at least 2 Å for metals), then converged the lowest candidates, followed each saddle downhill to both its ends by relaxations in short steps, and gave the vibrations, by differences of its forces. Its basis is def2-SVP on H to F, and def2-TZVP on heavier atoms without the main groups' f functions, with diffuse functions on N, chalcogens and halogens. Every structure, vibration and energy here is from DFT or beyond. ", "energies": "Final energies are single points by PySCF, in the def2-TZVPD basis with density fitting, in SMD's continuum of water at 25 °C, with SMD18's radii for Br and I and at least 2 Å for each metal. Elements past Kr have def2's scalar-relativistic core potentials, and there is no other relativity, no spin–orbit coupling and no counterpoise correction. The second continuum is C-PCM, with 1.2 times the van der Waals radii (1.32 Å for H, and at least 2.4 Å for metals) and no surface tensions. The values in a vacuum are on the same structures. There most ions with two or more negative charges don't bind their last electrons, which only the basis holds in. CCSD(T) is a composite estimate of its basis limit in a vacuum, with ωB97M-V's solvation energy added: Hartree–Fock in quadruple zeta, MP2's correlation extrapolated from triple and quadruple zeta (both by PySCF), and Psi4's DLPNO-CCSD(T) less its local MP2 in triple zeta, with its normal cut-offs, but for a tight one on pairs and looser ones on triples. The bases are jun-cc-pV(n+d)Z for H, B to F and Al to Cl, cc-pwCVnZ for the d block, and aug-cc-pwCVnZ less its highest diffuse shell for the heavier p block, with core potentials from Cu on. The d block's outer cores and the heavier p block's d shells are correlated, and other cores are frozen. On 14 small reactions of ours, the local approximation was 0.014 eV (0.6% of their mean size) from canonical CCSD(T) on average, and at most 0.04 eV (3%), and bound every complex a little too weakly.", "charges_and_bond_orders": "Charges, Wiberg's bond orders (both in intrinsic atomic orbitals) and frontier levels are ωB97M-V's in SMD. Atoms are numbered by their lines in that point's own structure, and angles are in degrees.", "free_energies": "A free energy adds to each method's energy the zero-point and thermal terms of a rigid rotor and harmonic oscillator, with Grimme's free-rotor entropy for soft modes, at 1 mol/L. Each state is the lowest arrangement that was found for it, with no symmetry number or entropy of conformers, so values are for one bond. Changes of conformer and of hydrogen bonds, the moves of protons away from an intermediate's centre or within the reactants' and products' complexes, and a metal's uptake of water are all taken to be fast.", "barriers_and_rates": "The barrier is the largest rise in free energy along the path, from the separate reactants, their complex, or any intermediate that is reached before that rise's top. B3LYP-D4, with estimated thermal terms, judges which minima off the path are so reached. But where such a minimum seemed deep enough to raise the barrier, and its way in lay within about 30 kJ/mol of that top, ωB97M-V at 25 °C settles it for all methods. Every method's barrier is along the path that is lowest by ωB97M-V, which needn't be its own lowest. Rates are Eyring's, with no tunnelling or recrossing. The continuum is that of pure water at 25 °C at every temperature, which is a rough stand-in for a hot or concentrated bath, and its own entropy is counted in the energy. Bringing molecules together costs a gas's entropy here, so a barrier from the separate reactants probably grows too fast with temperature, by roughly 15 kJ/mol in 100 K, and these rates give no reliable activation energy."}, "known_errors": "These calculations missed their check against measurements, in every method. On 31 measured rates of molecules in water, ωB97M-V's barriers are 13 kJ/mol (17%) off on average, which is over a hundredfold in rate. It orders 49 of 53 clearly different pairs of molecules' rates rightly, but its differences are about as far off as the measured ones are large. Against 19 etch rates of Si, Ge and their compounds, each taken as one site's barrier, it's 27 kJ/mol (30%) off, and orders only 16 of 21 clear pairs rightly, so it doesn't predict selectivities. Its 22 activation energies are 30 kJ/mol (51%) too low on average. No molecule tested an oxidation, fluoride's attack on Si, or any bond of Si or Ge but Si–O, and nothing tested HfO₂, ZrO₂, a low-k film or any III–V compound but AlN. For metals, ωB97M-V's barriers are 15 kJ/mol (29%) too low on average for eight exchanges on dissolved Al and Ga. Against nine etch rates of metals' oxides they are 44 (54%) too low, and order only 8 of 14 clear pairs rightly. Water's own path also runs in such a bath, so a barrier above water's doesn't mean that this etchant slows the step. In our own tests, three new searches in place of the one, with an earlier and less thorough way of following them up, moved 102 barriers by 4 kJ/mol (6%) on average, 13 of them by over 10, and by at most 26. Converging and vibrating the structures again in a triple-zeta basis on every atom moved 21 smaller cases' barriers by 1.2 kJ/mol (1.4%) on average, and by at most 4. The forces leave out the grid's response. Adding it, on a finer grid, moved 34 structures' free energies by 0.3 kJ/mol on average (0.4% of a typical barrier), and by at most 3.", "separate_reactants": {"about": "The zero of every level is the cluster alone at 1 mol/L, and the etchant together with its waters at 1 mol/L, each in the continuum. Its metal has taken up no more water there, so the other levels include any that it then binds.", "cluster": {"centre": "Ti6", "centre's_charge": 1.63, "centre's_neighbours": [{"atoms": "Ti6–O5", "group": "O(Ti), which leaves", "length_ang": 1.766, "bond_order": 1.11, "charge": -0.73, "hydrogen_bonds_accepted": 0}, {"atoms": "Ti6–O7", "group": "OH", "length_ang": 1.796, "bond_order": 1.04, "charge": -0.77, "hydrogen_bonds_accepted": 0, "angle_from_the_leaving_atom": 105}, {"atoms": "Ti6–F8", "group": "F", "length_ang": 1.804, "bond_order": 0.77, "charge": -0.52, "hydrogen_bonds_accepted": 0, "angle_from_the_leaving_atom": 111}, {"atoms": "Ti6–F9", "group": "F", "length_ang": 1.804, "bond_order": 0.77, "charge": -0.52, "hydrogen_bonds_accepted": 0, "angle_from_the_leaving_atom": 110}], "highest_filled_eV": -11.644, "lowest_empty_eV": 0.278}, "etchant_with_its_waters": {"molecules": "OH⁻ + 3 H₂O", "highest_filled_eV": -9.85}}, "mechanism": "hydrolysis, in which the metal's uptake of water isn't counted as a step of its own", "lowest_path_found": [{"point": "the reactants' complex", "molecules": "Ti₂H₅O₆F₂⁻ + 3 H₂O", "free_energy_at_25_C_kJ_per_mol": {"ωB97M-V": -74.6, "PBE0-D3(BJ)": -70.5, "r²SCAN-D4": -76.7, "LC-ωPBE-D3(BJ)": -69.3, "ωB97M-V in C-PCM": -95.3}, "energy_without_thermal_terms_by_ωB97M-V_kJ_per_mol": -163.8, "centre": "Ti6", "centre's_charge": 1.49, "centre's_neighbours": [{"atoms": "Ti6–O5", "group": "O(Ti), which leaves", "length_ang": 1.921, "bond_order": 0.64, "charge": -0.78, "hydrogen_bonds_accepted": 0}, {"atoms": "Ti6–O7", "group": "OH₂", "length_ang": 2.153, "bond_order": 0.31, "charge": -0.74, "hydrogen_bonds_accepted": 0, "angle_from_the_leaving_atom": 82}, {"atoms": "Ti6–F8", "group": "F", "length_ang": 1.869, "bond_order": 0.65, "charge": -0.59, "hydrogen_bonds_accepted": 0, "angle_from_the_leaving_atom": 92}, {"atoms": "Ti6–F9", "group": "F", "length_ang": 1.876, "bond_order": 0.62, "charge": -0.6, "hydrogen_bonds_accepted": 0, "angle_from_the_leaving_atom": 140}, {"atoms": "Ti6–O10", "group": "O", "length_ang": 1.683, "bond_order": 1.6, "charge": -0.76, "hydrogen_bonds_accepted": 2, "angle_from_the_leaving_atom": 108}]}, {"point": "saddle 1", "what": "Between the two ends of its descents, Ti6–O5 breaks.", "unstable_mode_per_cm": "88i", "that_mode_mostly_changes": ["O5–Ti6"], "free_energy_at_25_C_kJ_per_mol": {"ωB97M-V": -37.3, "PBE0-D3(BJ)": -25.3, "r²SCAN-D4": -33.2, "LC-ωPBE-D3(BJ)": -32.9, "ωB97M-V in C-PCM": -47.9}, "energy_without_thermal_terms_by_ωB97M-V_kJ_per_mol": -130.3, "centre": "Ti6", "centre's_charge": 1.45, "centre's_neighbours": [{"atoms": "Ti6–O5", "group": "OH(Ti), which leaves", "length_ang": 2.886, "bond_order": 0.06, "charge": -0.85, "hydrogen_bonds_accepted": 0}, {"atoms": "Ti6–O7", "group": "OH₂", "length_ang": 2.077, "bond_order": 0.39, "charge": -0.74, "hydrogen_bonds_accepted": 0, "angle_from_the_leaving_atom": 84}, {"atoms": "Ti6–F8", "group": "F", "length_ang": 1.863, "bond_order": 0.65, "charge": -0.59, "hydrogen_bonds_accepted": 0, "angle_from_the_leaving_atom": 79}, {"atoms": "Ti6–F9", "group": "F", "length_ang": 1.879, "bond_order": 0.61, "charge": -0.6, "hydrogen_bonds_accepted": 0, "angle_from_the_leaving_atom": 69}, {"atoms": "Ti6–O10", "group": "OH₂", "length_ang": 2.15, "bond_order": 0.31, "charge": -0.73, "hydrogen_bonds_accepted": 0, "angle_from_the_leaving_atom": 79}, {"atoms": "Ti6–O11", "group": "O", "length_ang": 1.648, "bond_order": 1.89, "charge": -0.72, "hydrogen_bonds_accepted": 0, "angle_from_the_leaving_atom": 174}]}, {"point": "the products' complex", "molecules": "TiH₅O₄F₂⁻ + TiH₆O₅", "free_energy_at_25_C_kJ_per_mol": {"ωB97M-V": -48.6, "PBE0-D3(BJ)": -28.3, "r²SCAN-D4": -45.9, "LC-ωPBE-D3(BJ)": -36.4, "ωB97M-V in C-PCM": -66.3}, "energy_without_thermal_terms_by_ωB97M-V_kJ_per_mol": -133.1, "centre": "Ti6", "centre's_charge": 1.45, "centre's_neighbours": [{"atoms": "Ti6–O5", "group": "OH(Ti), which leaves", "length_ang": 6.083, "bond_order": 0, "charge": -0.86, "hydrogen_bonds_accepted": 0}, {"atoms": "Ti6–O1", "group": "O", "length_ang": 1.682, "bond_order": 1.68, "charge": -0.75, "hydrogen_bonds_accepted": 1}, {"atoms": "Ti6–O4", "group": "OH₂", "length_ang": 2.531, "bond_order": 0.12, "charge": -0.76, "hydrogen_bonds_accepted": 0}, {"atoms": "Ti6–O7", "group": "OH", "length_ang": 1.946, "bond_order": 0.64, "charge": -0.85, "hydrogen_bonds_accepted": 1}, {"atoms": "Ti6–F8", "group": "F", "length_ang": 1.879, "bond_order": 0.63, "charge": -0.61, "hydrogen_bonds_accepted": 0}, {"atoms": "Ti6–F9", "group": "F", "length_ang": 1.898, "bond_order": 0.58, "charge": -0.63, "hydrogen_bonds_accepted": 0}, {"atoms": "Ti6–O10", "group": "OH₂", "length_ang": 2.187, "bond_order": 0.28, "charge": -0.74, "hydrogen_bonds_accepted": 0}]}], "barrier": {"at_25_C_kJ_per_mol": {"ωB97M-V": 37.3, "PBE0-D3(BJ)": 45.2, "r²SCAN-D4": 43.5, "LC-ωPBE-D3(BJ)": 36.4, "ωB97M-V in C-PCM": 47.4}, "range_over_the_methods_kJ_per_mol": 11.0, "that_range_as_percent_of_ωB97M-V's_barrier": 29, "by_ωB97M-V_it_runs": "from the reactants' complex to saddle 1", "its_parts_by_ωB97M-V_kJ_per_mol": {"energy_in_a_vacuum": 87.9, "the_continuum": -54.4, "zero_point_energy": 0.1, "thermal_enthalpy": -2.6, "minus_T_times_entropy": 6.3}, "the_same_rise_by_the_structures'_B3LYP-D4_kJ_per_mol": 46.6}, "rates": [{"celsius": 25, "barrier_by_ωB97M-V_kJ_per_mol": 37.3, "log10_of_the_rate_per_second_with_1_mol_per_L_of_etchant": {"ωB97M-V": 6.3, "PBE0-D3(BJ)": 4.9, "r²SCAN-D4": 5.2, "LC-ωPBE-D3(BJ)": 6.4, "ωB97M-V in C-PCM": 4.5}}, {"celsius": 80, "barrier_by_ωB97M-V_kJ_per_mol": 38.2, "log10_of_the_rate_per_second_with_1_mol_per_L_of_etchant": {"ωB97M-V": 7.2, "PBE0-D3(BJ)": 6.0, "r²SCAN-D4": 6.3, "LC-ωPBE-D3(BJ)": 7.3, "ωB97M-V in C-PCM": 5.7}}], "net_reaction": {"about": "That bond's reaction with the neutral reagent, between separate molecules in the continuum with no explicit water, each at 1 mol/L but for water, which is pure. Against eight measured equilibria, ωB97M-V's net reactions are 28 kJ/mol (109%) too favourable for the four in which HF replaces a borate's OH, and 6 (47%) off on average for the rest.", "smiles": "O + [OH][Ti]([OH])([OH])[O][Ti]([OH])([F])[F] >> [OH][Ti]([OH])([F])[F] + [OH][Ti]([OH])([OH])[OH]", "free_energy_at_25_C_kJ_per_mol": {"ωB97M-V": 10.7, "PBE0-D3(BJ)": 14.0, "r²SCAN-D4": 13.7, "LC-ωPBE-D3(BJ)": 11.8, "CCSD(T)": 20.6, "ωB97M-V in C-PCM": 7.4}, "energy_without_thermal_terms_by_ωB97M-V_kJ_per_mol": 45.4}, "starts_in_the_search": 11465, "series": ["M(OH)F₂–OM(OH)₃, in which what changes is the element M", "Ti(OH)F₂–OTi(OH)₃ with each etchant"], "structures_ang": {"the separate cluster": ["O -1.329 0.663 -0.876", "Ti 0.437 0.256 -1.045", "O 1.435 1.741 -1.261", "O 0.717 -0.913 -2.389", "O 0.864 -0.545 0.577", "Ti 0.050 -0.851 2.113", "O -1.628 -0.264 1.860", "F 0.044 -2.614 2.494", "F 0.844 0.078 3.441", "H -2.013 0.454 -1.534", "H 1.149 2.666 -1.187", "H 1.280 -0.780 -3.170", "H -1.849 0.110 0.977"], "the reactants' complex": ["O -0.854 0.621 -2.516", "Ti -1.440 1.223 -0.843", "O -2.529 -0.004 -0.072", "O -2.429 2.772 -1.040", "O 0.007 1.492 0.111", "Ti 1.231 0.859 1.450", "O 2.512 0.657 -0.269", "F 0.317 1.771 2.801", "F 2.880 1.308 2.225", "O 0.893 -0.761 1.755", "O -1.726 -1.419 2.088", "O 1.440 -0.829 -2.146", "O 0.625 -2.624 -0.223", "H -1.487 0.285 -3.171", "H -2.278 -0.541 0.730", "H -2.017 3.650 -1.063", "H 3.400 0.316 -0.082", "H 2.138 0.102 -1.028", "H -2.054 -1.024 2.910", "H -0.762 -1.186 2.056", "H 1.125 -1.553 -1.551", "H 0.618 -0.328 -2.371", "H 0.716 -1.974 0.518", "H -0.324 -2.811 -0.271"], "saddle 1": ["O 1.639 1.206 -0.920", "Ti 1.622 0.925 0.955", "O 1.385 -2.501 -0.850", "O 1.242 -0.718 1.181", "O 0.180 1.940 1.565", "Ti -2.213 1.033 0.232", "O -0.940 0.691 -1.372", "F -2.206 2.840 -0.221", "F -2.540 1.334 2.058", "O -1.375 -0.840 0.876", "O -3.633 0.446 -0.364", "O 3.212 1.413 1.784", "O -0.796 -1.777 -2.291", "H 0.020 0.958 -1.281", "H 1.327 -3.384 -0.455", "H -1.782 -1.203 1.678", "H 1.969 2.055 -1.256", "H 0.005 -2.105 -1.802", "H -0.414 1.690 2.291", "H 1.367 -1.871 -0.081", "H 3.797 0.780 2.226", "H -0.924 -0.238 -1.756", "H -0.561 -1.824 -3.230", "H -0.380 -0.851 1.031"], "the products' complex": ["O 2.204 -0.235 0.334", "Ti -0.634 -1.040 -2.134", "O -0.578 -0.343 -3.848", "O 0.200 1.873 3.378", "O -1.545 -2.612 -2.594", "Ti 1.473 0.595 1.601", "O -0.075 -0.553 1.873", "F 2.446 -0.015 3.088", "F 2.348 2.279 1.600", "O 0.066 1.756 0.396", "O -1.041 -1.826 -0.131", "O 1.137 -1.203 -1.849", "O -1.490 0.455 -1.334", "H -0.771 -2.750 -0.014", "H -1.372 -0.203 -4.387", "H -0.665 -1.317 0.672", "H 0.667 2.714 3.506", "H -1.767 1.150 -1.952", "H 0.238 1.439 4.245", "H 1.572 -0.845 -1.010", "H -0.771 -0.215 2.456", "H -1.611 -2.825 -3.538", "H -0.518 1.254 -0.244", "H 0.486 2.465 -0.116"]}, "run_times": ["search by a learned potential (OrbMol-v2) plus a model of solvation (24 atoms): 623 s on 32 vCPUs (AMD EPYC).", "convergence of saddles, with the descents to their ends, by B3LYP-D4 in C-PCM water, in PySCF, 2 runs (24 atoms): 341 to 925 s each on 8 vCPUs (AMD EPYC).", "relaxation of the lowest candidates by B3LYP-D4 in C-PCM water, in PySCF, 5 runs (13 to 24 atoms): 273 to 810 s each on 8 vCPUs (AMD EPYC, Intel Xeon).", "search by a learned potential (OrbMol-v2) plus a model of solvation, 5 runs (11 to 24 atoms): 127 to 673 s each on 16 vCPUs (AMD EPYC).", "vibrations by B3LYP-D4 in C-PCM water, in PySCF, 4 runs (13 to 24 atoms): 248 to 1,257 s each on 16 vCPUs (AMD EPYC, Intel Xeon).", "def2-TZVPD single points in PySCF, in four functionals in SMD water, and in ωB97M-V also in C-PCM and a vacuum, 6 runs (24 atoms): 934 to 1,539 s each on 8 vCPUs (AMD EPYC, Intel Xeon).", "relaxation of the lowest candidates by B3LYP-D4 in C-PCM water, in PySCF, 4 runs (3 to 11 atoms): 17 to 244 s each on 4 vCPUs (AMD EPYC).", "vibrations by B3LYP-D4 in C-PCM water, in PySCF, 4 runs (3 to 11 atoms): 7 to 149 s each on 4 vCPUs (AMD EPYC, Intel Xeon).", "search by a learned potential (OrbMol-v2) plus a model of solvation, 3 runs (3 to 9 atoms): 10 to 205 s each on 4 vCPUs (AMD EPYC, Intel Xeon).", "def2-TZVPD single points in PySCF, in four functionals in SMD water, and in ωB97M-V also in C-PCM and a vacuum, 5 runs (3 to 13 atoms): 18 to 519 s each on 4 vCPUs (AMD EPYC)."]}